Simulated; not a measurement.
{"formula": "Mg16MoAl12", "space_group": "R3m", "property": "relaxed structure and formation energy", "method": {"name": "r²SCAN", "program": "dft", "known_error": "On alloys and other crystals with few anions or none in our tests, it missed measured formation enthalpies by 0.05 eV per atom and volumes by 1.5% on average. Its competing phases and elements may have used any of our builds. Put on one zero, their energies agreed within 0.13 meV per atom in nine of ten, but about one magnetic run in fifty ended in another state."}, "notes": ["A learned potential took the relaxation's first steps, and DFT finished it. No distortion of lower symmetry was looked for, except any that an order of spins or orbitals brings, so the crystal may be unstable against one.", "The hull is built from a list of measured and predicted phases of these elements, in the same method. Most of those were relaxed by a learned potential and then loosely by DFT, which in a few left the potential's cell as it was.", "In our tests the cohesive energies of 22 transition metals missed by 0.4 eV per atom on average, and a compound carries its elements' errors in proportion.", "The states at the Fermi level are averaged over about 0.1 eV.", "A label such as Mg1 counts that element's sites, in the structure's order.", "The formation energy is relative to hcp Mg, bcc Mo and fcc Al.", "Our list of phases has no other structure of this formula, so none was compared.", "The relaxed crystal is itself among the listed phases, one from the Materials Project."], "caution": "Some of these results are doubtful; see the notes after them.", "values": {"formation_energy_eV_per_atom": 0.011, "energy_above_hull_meV_per_atom": 77, "cohesive_energy_eV_per_atom": 2.61, "band_gap_eV": 0.0, "states_at_fermi_level_per_eV_per_atom": 0.35, "unenhanced_sommerfeld_coefficient_mJ_per_K2_per_mol_of_atoms": 0.83, "density_g_per_cm3": 2.41, "volume_Å3_per_atom": 19.25, "magnetic_order": "ferromagnetic", "kind_of_order_is_decided_in_this_method": true, "net_moment_μB_per_formula_unit": 0.79, "dimensions_of_bonding": 3, "is_polar": true, "nearest_neighbours_Å": {"Al–Al": 2.59, "Mg–Mo": 2.75, "Mg–Al": 2.87, "Mg–Mg": 2.97}, "neighbours": {"Mg1": "1 Mo at 2.75 Å, 12 Al (3 at 3.09, 6 at 3.15 and 3 at 3.20 Å) and 3 Mg at 3.14 Å", "Mg2": "5 Al (2 at 2.92, 1 at 2.98 and 2 at 3.12 Å), 6 Mg (2 at 2.97, 2 at 3.15 and 2 at 3.25 Å) and 1 Mo at 3.03 Å", "Mg3": "6 Mg at 2.97 to 3.45 Å and 9 Al at 3.06 to 3.42 Å", "Mg4": "5 Al (1 at 2.95, 2 at 2.98 and 2 at 3.13 Å) and 7 Mg (3 at 2.97, 2 at 3.08 and 2 at 3.09 Å)", "Mg5": "5 Al at 2.87 to 3.11 Å and 8 Mg at 3.00 to 3.45 Å", "Mo": "4 Mg (1 at 2.75 and 3 at 3.03 Å) and 6 Al at 2.79 Å", "Al1": "3 Al (1 at 2.66 and 2 at 2.78 Å) and 9 Mg at 2.89 to 3.42 Å [distorted icosahedron]", "Al2": "3 Al (1 at 2.66 and 2 at 2.73 Å) and 8 Mg at 2.92 to 3.09 Å", "Al3": "3 Al (1 at 2.59, 1 at 2.63 and 1 at 2.78 Å), 1 Mo at 2.79 Å and 8 Mg at 2.87 to 3.39 Å"}, "lowest_mixture_of_other_formulas": [{"formula": "Mg3Al2", "space_group": "P4_132", "share_of_atoms": 0.603, "formation_energy_eV_per_atom": -0.018, "structure_is_from": "OQMD"}, {"formula": "MoAl5", "space_group": "P6_322", "share_of_atoms": 0.207, "formation_energy_eV_per_atom": -0.266, "structure_is_from": "the Materials Project"}, {"formula": "Mg", "share_of_atoms": 0.19}], "energy_above_that_mixture_meV_per_atom": 77}, "structure": {"cell": {"a": 14.441, "c": 9.273}, "sites": [["Mg", "3a", 0, 0, 0], ["Mg", "9b", 0.0959, 0.9041, 0.4955], ["Mg", "9b", 0.1188, 0.8812, 0.8921], ["Mg", "9b", 0.2017, 0.7983, 0.1218], ["Mg", "18c", 0.0401, 0.3599, 0.3668], ["Mo", "3a", 0, 0, 0.2964], ["Al", "9b", 0.2072, 0.7928, 0.6106], ["Al", "9b", 0.2703, 0.7297, 0.38], ["Al", "18c", 0.0008, 0.1812, 0.1896]], "relaxed_in": "r²SCAN", "before_relaxation": {"source": "a calculated one from the Alexandria database", "space_group": "R3m", "cell": {"a": 14.536, "c": 9.34}, "sites": [["Mg", "3a", 0, 0, 0], ["Mg", "9b", 0.0946, 0.9054, 0.4974], ["Mg", "9b", 0.1182, 0.8818, 0.8954], ["Mg", "9b", 0.2015, 0.7985, 0.1252], ["Mg", "18c", 0.0407, 0.3597, 0.3697], ["Mo", "3a", 0, 0, 0.2952], ["Al", "9b", 0.206, 0.794, 0.613], ["Al", "9b", 0.2703, 0.7297, 0.3852], ["Al", "18c", 0.0006, 0.1817, 0.1909]]}}, "notes_on_the_results": {"notes": ["DFT often gives a metal weak moments that the real one lacks, so this one's may not be real."]}, "run_times": {"relaxation_and_ground_state": ["The learned potential PET-MAD, first guess at the structure, which DFT may not use (29 atoms): 9 s on 4 vCPUs (AMD EPYC).", "r²SCAN single point, 2 runs (29 atoms): 22 s (4×4×4 k-mesh, light settings) and 84 s (3×3×3 k-mesh, spin-polarised) on 4 vCPUs (Intel Xeon).", "r²SCAN single point, 8 runs: from 17 s (29 atoms, 4×4×4 k-mesh, spin-polarised, light settings) to 3.5 min (58 atoms, 108 k-points, spin-polarised) on 16 vCPUs (Intel Xeon), summing to 8.8 min.", "r²SCAN relaxation (29 atoms, 80 k-points, 5 steps): 18 s on 16 vCPUs (Intel Xeon).", "r²SCAN single point with band energies (29 atoms, 6×6×6 k-mesh, bands at 66 k-points, spin-polarised): 2.2 min on 16 vCPUs (Intel Xeon).", "Together these used 3.1 vCPU-hours."]}}